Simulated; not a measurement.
{"formula": "Fe(H3PO4)2(H2PO4)2", "space_group": "P-1", "property": "magnetic ordering temperature, exchange couplings and magnons", "method": {"name": "r²SCAN+U+rVV10 (U = 2.5 eV on Fe) fit to collinear orders' energies, with a classical Monte Carlo", "program": "The DFT code and UppASD 6.0.2", "known_error": "On oxides and fluorides with a U it was mostly too low, and came within a quarter of the measured ordering temperature for 7 of 9 in our first test but only 1 of 11 in a second, where it gave 0.1 to 2 times the measured one, and it was far too high for a ferromagnetic iodide."}, "notes": ["These values belong to the calculated collinear order, which may well not be the real one, and another order would have others.", "The couplings are from the energies of collinear orders, with the relaxed crystal held. 14 runs were made, in cells of up to 62 atoms. The k-meshes have 16 to 27 points.", "The model leaves out anisotropy, which can hold a collinear order against a small gain.", "The Curie–Weiss temperature is much rougher than an ordering temperature, and can have the wrong sign where couplings compete.", "A coupling's neighbours are the number of such pairs that an atom of its first site has, on average.", "With the same couplings, quantum spins S would have mean-field and Curie–Weiss temperatures (S + 1)/S times as large as these classical ones.", "With a U the couplings and magnons may still be too strong. Classical spins order too low, which can hide that in the temperature.", "The remaining notes are on the crystal's structure and ground state.", "In our tests on oxides, the gap in r²SCAN with a U missed measured ones by 0.5 eV on average, and was about as often too wide as too narrow.", "r²SCAN+U+rVV10 can choose the wrong magnetic order, or give one to a crystal that really has none."], "caution": "Some of these results are doubtful; see the notes after them.", "structure": {"cell": {"a": 5.269, "b": 7.135, "c": 7.993, "alpha": 100.25, "beta": 97.14, "gamma": 92.13}, "sites": [["Fe", "1a", 0, 0, 0], ["H", "2i", 0.0119, 0.6331, 0.7539], ["H", "2i", 0.2347, 0.1339, 0.5787], ["H", "2i", 0.3418, 0.3208, 0.9625], ["H", "2i", 0.3648, 0.9116, 0.2663], ["H", "2i", 0.4001, 0.42, 0.362], ["P", "2i", 0.0477, 0.3269, 0.7488], ["P", "2i", 0.4329, 0.8269, 0.7697], ["O", "2i", 0.0958, 0.4941, 0.2816], ["O", "2i", 0.1131, 0.2337, 0.5675], ["O", "2i", 0.1134, 0.8093, 0.1782], ["O", "2i", 0.1613, 0.8212, 0.8146], ["O", "2i", 0.2996, 0.3982, 0.8697], ["O", "2i", 0.3547, 0.1692, 0.0836], ["O", "2i", 0.4428, 0.6487, 0.6247], ["O", "2i", 0.4694, 0.0084, 0.6865]], "relaxed_in": "r²SCAN+U+rVV10 (U = 2.5 eV on Fe)", "starting_structure": "a guess, made by putting other elements into another crystal's structure, and relaxing or resizing it with learned potentials"}, "values": {"curie_temperature_K": null, "mean_field_temperature_K": null, "curie_weiss_temperature_K": -2.6, "model_keeps_the_order": false, "magnon_bandwidth_meV": null, "mean_spins_with_what_they_induce_μB": {"Fe": 4.0}, "chief_couplings": [{"pair": "Fe–Fe", "distance_Å": 5.27, "neighbours": 2, "J_meV": -0.31}, {"pair": "Fe–Fe", "distance_Å": 7.14, "neighbours": 2, "J_meV": -0.02}]}, "ground_state": {"method": "r²SCAN+U+rVV10", "program": "dft", "energy_above_hull_meV_per_atom": 0, "magnetic_order": "ferromagnetic", "kind_of_order_is_decided_in_this_method": false}, "notes_on_the_results": {"notes": ["They are fitted to E = −Σ J e·e over pairs of unit vectors, so a positive J favours parallel spins. There are 5 couplings, out to 9.0 Å, which take in those of longer bonds. Of the couplings, 3 are too small to tell from none, and taken as none. The fit misses the energies by 0.00 meV per spin, where those energies span 0.67 meV per spin. One of the orders lies 0.67 meV per spin below the calculated order.", "All of one atom's couplings add up to: Fe −0.67 meV.", "Cooled in UppASD, the model ends in a spiral or canted state, 0.67 meV per spin below this order. In that state the Fe–Fe pairs at 5.27 Å that are parallel in this order have a mean cosine of −1.00, and the Fe–Fe pairs at 7.14 Å that are parallel in this order have a mean cosine of −1.00.", "In a classical Monte Carlo (UppASD) the cooled state orders at 0.60 K, against 2.6 K in mean field. Since that state isn't the collinear order that was calculated, neither of its temperatures is given as a value. In one direction its order has next to no stiffness, since its layers or chains are hardly coupled or since couplings cancel, and a lone layer or chain of such spins never quite orders. So the Monte Carlo's figure is only an estimate: the temperature at which the order spreads across the finite sample that was simulated, or across one of its layers. Whether and where the real crystal orders would depend on its anisotropy and on quantum fluctuations, which are left out.", "The remaining notes are on the crystal's structure and ground state.", "The magnetic order is undecided, since the lowest states are too close to rank with confidence."]}, "run_times": {"this_property": ["r²SCAN+U+rVV10 single point, 14 runs (62 atoms, spin-polarised): from 13 s (16 k-points) to 57 s (20 k-points) on 16 vCPUs (Intel Xeon), summing to 6.9 min.", "UppASD, classical Heisenberg Monte Carlo temperature scan with the model's ground state (1 spin and 2 couplings per cell, supercells of some thousands of spins): 40 s on 16 vCPUs (AMD EPYC).", "Together these used 2.0 vCPU-hours."]}}